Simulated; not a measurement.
{"material": "amorphous SiO₂/largely crystalline HfO₂ with an oxide layer of 50% B and 50% Sc", "family": "dipole layers between amorphous silica and largely crystalline hafnia", "design": {"dopant": "B", "codopant": "Sc", "share": 50}, "added_cations_1e14_per_cm2": {"B": 3.63, "Sc": 3.63}, "method": "Learned potentials made this structure. NEP89 quenched the two films, and PET-MAD relaxed them, and then, with every mass set to 25 u, melted the middle of the stack at 5000 K, held it at 3200 K for 4.5 ps, cooled it to 1400 K in 9 ps and then to 100 K, and relaxed it. r²SCAN at 500 eV (PAW, Γ point, dipole correction) then relaxed it for up to 12 steps, towards 0.12 eV/Å. Atoms tagged 0 stayed where the potentials put them, and those tagged 2 moved as one body. The undoped stacks' and crystalline oxides' values were calculated beforehand in the DFT code, with the same PAW files. A threshold shift is the vacuum step of a blank, which is the same stack with a layer of HfO₂, less this stack's.", "check_against_measurements": "This method missed its check: for six elements, differences between mean shifts were 0.32 V off, where 0.25 was allowed and predicting no change gives 0.44. That supports a large change's direction, and not its size. The other quantities are unchecked. No measured shift was compared for B. Measured with Sc alone, in other stacks: −0.05 V for a whole film of its oxide, with fixed charge taken out (Adachi et al., ECS Transactions 11(4), 157, 2007).", "limits": "There is no silicon channel, gate metal or fixed charge, and the layer was put at the interface by hand. The potentials have no explicit long-range electrostatics. PET-MAD's energies favour large dipoles more than r²SCAN's do, so it probably exaggerates differences between layers. The slab's free faces can set its gap. The melt's height is fixed by an assumed volume for each oxide, which the added thickness mostly repeats.", "note": "This is one small glass. Its step scatters from glass to glass by 0.6 to 1.2 V, depending on the layer, so only the mean of many is a prediction. A state's shares are as the DFT code divides it among the atoms, and another division would give other shares.", "zero_of_the_shifts": "The blank only adds HfO₂ to HfO₂, which should shift nothing, yet its vacuum step lies 0.26 ± 0.05 V from that of the stack with no layer, for an unknown cause. So the zero of these shifts is unsure by about that much, and those from the blank were mostly more negative than the measured ones. This layer's mean shift is negative from the blank and positive from the stack with no layer, so the calculation doesn't show which way it moves a threshold.", "threshold_shift_of_all_cells_V": {"mean": -0.208, "standard_error": 0.075, "cells": 126, "mean_from_the_stack_with_no_layer": 0.061}, "r2SCAN": {"vacuum_step_hafnia_less_silica_eV": -1.041, "slab_gap_eV": 4.21, "highest_filled_state_shares": {"O": 0.95, "Si": 0.0, "Hf": 0.05, "Sc": 0.0, "B": 0.0}, "lowest_empty_state_shares": {"O": 0.32, "Si": 0.01, "Hf": 0.09, "Sc": 0.56, "B": 0.02}, "threshold_shift_V": -0.062, "largest_force_left_eV_per_angstrom": 0.083, "dopants": {"B": {"effective_coordination_number": 2.95, "oxygen_bond_angstrom": 1.371, "share_of_its_oxygens_on_Si": 0.25, "share_of_its_oxygens_on_Hf": 0.75}, "Sc": {"effective_coordination_number": 4.23, "oxygen_bond_angstrom": 2.019, "share_of_its_oxygens_on_Si": 0.73, "share_of_its_oxygens_on_Hf": 0.33}}, "Si_O_Si_bridges": 39, "oxygens_on_one_Si": 19, "O_O_bonds": 0}, "structure_from_the_learned_potentials": {"cell_angstrom": [10.5, 10.5, 29.0], "elements": "O Si O Si O O Si Si O Si O Si O O O O Si O O O O Si Si O O O Si O O O O O Si O O O O Si O O O O Si O O Si Si Si O O O Si O O Si O O O O O O Si Si O O O O O Si Si Si Si O O O O O Hf O Hf O Hf O O O O Hf O O O Hf O O O Hf Hf O O O O O Hf O O O Hf O O O O O Hf Hf Hf Hf Hf Hf O O Hf O O O O Hf Hf O Hf O O Hf O Hf O O O O Hf Hf Hf O O O O O O O O O Sc O O B O O O Sc B O Sc Sc O B B", "tags": "11000111100000111010100001100110101010001001010000001100100111111111110012121112111122121221121111122122122212211212212221221212222211112212121111111111111111111111", "positions_angstrom": [[1.455, 6.898, 14.655], [7.221, 1.197, 10.942], [5.775, 4.204, 5.693], [0.482, 7.724, 6.336], [7.397, 4.171, 7.703], [2.659, 3.608, 10.101], [7.683, 6.568, 14.592], [7.818, 4.32, 16.577], [6.344, 3.768, 12.834], [7.151, 4.893, 6.256], [1.87, 5.605, 8.572], [2.647, 4.184, 8.582], [4.549, 8.046, 6.594], [10.038, 4.964, 7.568], [7.02, 2.391, 9.828], [6.595, 5.314, 10.707], [6.196, 6.698, 10.018], [0.224, 9.252, 5.792], [7.494, 7.689, 9.908], [6.677, 8.81, 7.707], [9.456, 10.277, 14.009], [1.114, 0.074, 6.245], [10.056, 5.0, 5.937], [2.691, 8.866, 8.497], [0.391, 0.531, 7.613], [0.832, 4.006, 11.568], [2.501, 4.298, 11.741], [0.072, 7.45, 7.912], [1.223, 1.496, 5.463], [10.192, 5.888, 10.091], [9.661, 2.38, 14.213], [8.544, 4.627, 5.432], [2.802, 9.486, 9.957], [0.797, 4.043, 5.456], [0.653, 1.142, 12.474], [3.434, 2.932, 5.748], [7.119, 10.248, 10.152], [5.918, 7.465, 7.225], [4.088, 4.281, 7.847], [10.306, 6.548, 5.454], [2.429, 8.178, 10.886], [8.363, 1.619, 7.798], [0.286, 5.98, 8.592], [1.677, 1.406, 14.87], [2.669, 10.062, 6.298], [7.199, 4.953, 12.184], [9.507, 0.617, 8.42], [7.537, 9.067, 9.053], [5.611, 6.534, 8.518], [2.092, 7.518, 6.284], [8.942, 9.605, 8.525], [4.738, 3.371, 6.65], [8.477, 1.321, 11.988], [9.884, 1.401, 9.776], [7.131, 2.637, 8.188], [1.788, 3.089, 7.71], [8.777, 4.58, 11.931], [5.706, 2.26, 7.421], [6.842, 6.506, 6.288], [3.667, 0.408, 17.736], [1.491, 9.028, 16.172], [9.568, 1.149, 13.187], [3.597, 7.327, 11.61], [5.062, 7.43, 10.908], [3.142, 5.779, 11.536], [1.872, 0.254, 10.134], [4.25, 6.652, 15.118], [4.298, 9.938, 10.341], [1.878, 0.568, 13.513], [10.199, 5.202, 11.558], [1.808, 2.898, 6.072], [3.081, 8.616, 6.932], [3.573, 2.943, 17.804], [1.998, 8.975, 23.564], [6.566, 3.316, 16.795], [5.498, 8.973, 23.56], [5.523, 5.514, 19.901], [2.06, 4.19, 18.357], [6.385, 0.578, 17.587], [3.749, 2.575, 23.126], [2.276, 5.482, 19.852], [3.703, 1.619, 19.462], [7.788, 5.046, 15.128], [9.022, 7.409, 14.753], [3.751, 4.045, 21.735], [7.25, 4.044, 21.744], [0.235, 2.464, 15.907], [2.007, 6.532, 23.508], [1.446, 4.058, 16.32], [0.248, 4.048, 21.747], [7.248, 2.571, 23.13], [6.529, 7.412, 15.4], [5.445, 10.445, 19.874], [8.998, 6.531, 23.515], [3.086, 5.026, 15.482], [0.265, 1.706, 19.495], [3.261, 8.465, 18.664], [5.523, 2.528, 19.486], [7.676, 5.525, 17.652], [2.002, 3.724, 23.556], [7.252, 1.318, 21.544], [7.303, 6.506, 19.312], [3.757, 6.573, 21.55], [0.241, 1.322, 21.549], [0.02, 9.033, 18.617], [5.501, 5.162, 22.032], [0.246, 9.293, 21.75], [7.251, 6.571, 21.553], [1.588, 9.474, 13.654], [3.747, 9.293, 21.743], [8.996, 3.722, 23.564], [5.122, 9.46, 18.017], [3.908, 6.596, 19.311], [3.75, 7.824, 23.136], [1.757, 9.712, 18.004], [0.248, 7.826, 23.143], [8.998, 5.163, 22.04], [1.902, 0.255, 19.84], [5.5, 1.279, 23.496], [7.249, 7.823, 23.14], [3.747, 1.318, 21.544], [9.041, 0.018, 19.75], [7.251, 9.29, 21.746], [5.5, 6.529, 23.509], [7.027, 1.372, 19.395], [0.247, 2.575, 23.134], [2.041, 2.727, 19.807], [5.499, 10.407, 22.027], [0.25, 6.574, 21.558], [8.996, 8.974, 23.568], [1.997, 10.41, 22.033], [5.496, 3.721, 23.556], [5.098, 2.097, 16.604], [9.146, 3.412, 16.668], [5.718, 7.654, 18.602], [8.39, 8.214, 19.281], [1.997, 1.283, 23.5], [8.997, 10.411, 22.034], [4.944, 2.454, 13.362], [2.002, 5.164, 22.034], [0.249, 6.258, 12.682], [8.995, 1.28, 23.507], [0.073, 3.772, 18.828], [3.425, 0.642, 12.968], [7.18, 6.343, 13.046], [8.737, 2.64, 19.486], [3.351, 3.15, 12.421], [0.61, 1.192, 17.565], [4.669, 8.73, 16.052], [4.81, 9.951, 12.132], [5.321, 1.223, 14.882], [2.046, 4.936, 13.597], [1.209, 6.031, 13.632], [5.94, 1.15, 11.984], [4.291, 3.558, 15.123], [3.308, 5.656, 17.497], [10.432, 8.733, 14.735], [9.308, 3.919, 19.347], [3.929, 8.174, 12.976], [1.052, 1.882, 10.536], [2.896, 8.381, 14.82], [8.835, 5.064, 19.888], [9.311, 9.191, 19.21], [5.211, 7.549, 15.546]]}, "structure_after_r2SCAN": {"cell_angstrom": [10.5, 10.5, 29.0], "elements": "O Si O Si O O Si Si O Si O Si O O O O Si O O O O Si Si O O O Si O O O O O Si O O O O Si O O O O Si O O Si Si Si O O O Si O O Si O O O O O O Si Si O O O O O Si Si Si Si O O O O O Hf O Hf O Hf O O O O Hf O O O Hf O O O Hf Hf O O O O O Hf O O O Hf O O O O O Hf Hf Hf Hf Hf Hf O O Hf O O O O Hf Hf O Hf O O Hf O Hf O O O O Hf Hf Hf O O O O O O O O O Sc O O B O O O Sc B O Sc Sc O B B", "tags": "11000111100000111010100001100110101010001001010000001100100111111111110012121112111122121221121111122122122212211212212221221212222211112212121111111111111111111111", "positions_angstrom": [[1.286, 6.773, 14.596], [7.106, 1.165, 10.904], [5.775, 4.204, 5.693], [0.482, 7.724, 6.336], [7.397, 4.171, 7.703], [2.654, 3.593, 10.09], [7.527, 6.385, 14.595], [7.562, 4.1, 16.527], [6.218, 3.714, 12.767], [7.151, 4.893, 6.256], [1.87, 5.605, 8.572], [2.647, 4.184, 8.582], [4.549, 8.046, 6.594], [10.038, 4.964, 7.568], [6.976, 2.388, 9.819], [6.587, 5.268, 10.643], [6.194, 6.683, 10.015], [0.224, 9.252, 5.792], [7.481, 7.691, 9.919], [6.677, 8.81, 7.707], [9.301, 10.05, 13.857], [1.114, 0.074, 6.245], [10.056, 5.0, 5.937], [2.691, 8.866, 8.497], [0.391, 0.531, 7.613], [0.765, 3.937, 11.49], [2.427, 4.238, 11.734], [0.072, 7.45, 7.912], [1.223, 1.496, 5.463], [10.132, 5.846, 10.06], [9.448, 2.153, 14.212], [8.544, 4.627, 5.432], [2.752, 9.395, 9.994], [0.797, 4.043, 5.456], [0.526, 1.041, 12.464], [3.434, 2.932, 5.748], [7.039, 10.246, 10.089], [5.918, 7.465, 7.225], [4.088, 4.281, 7.847], [10.306, 6.548, 5.454], [2.386, 8.042, 10.854], [8.363, 1.619, 7.798], [0.286, 5.98, 8.592], [1.498, 1.251, 14.874], [2.669, 10.062, 6.298], [7.133, 4.861, 12.124], [9.507, 0.617, 8.42], [7.537, 9.067, 9.053], [5.611, 6.534, 8.518], [2.092, 7.518, 6.284], [8.942, 9.605, 8.525], [4.738, 3.371, 6.65], [8.369, 1.224, 11.929], [9.883, 1.402, 9.773], [7.131, 2.637, 8.188], [1.788, 3.089, 7.71], [8.699, 4.433, 11.865], [5.706, 2.26, 7.421], [6.842, 6.506, 6.288], [3.384, 0.163, 17.675], [1.272, 8.844, 16.099], [9.432, 0.972, 13.124], [3.573, 7.244, 11.608], [5.048, 7.346, 10.939], [3.127, 5.695, 11.58], [1.798, 0.138, 10.196], [4.05, 6.447, 15.094], [4.232, 9.837, 10.45], [1.732, 0.446, 13.502], [10.101, 5.097, 11.492], [1.808, 2.898, 6.072], [3.081, 8.616, 6.932], [3.299, 2.702, 17.744], [1.683, 8.696, 23.496], [6.34, 3.058, 16.762], [5.183, 8.694, 23.492], [5.215, 5.252, 19.837], [1.772, 3.949, 18.305], [6.109, 0.318, 17.528], [3.434, 2.296, 23.058], [1.973, 5.233, 19.787], [3.402, 1.372, 19.397], [7.531, 4.842, 15.085], [8.871, 7.193, 14.85], [3.436, 3.766, 21.667], [6.936, 3.765, 21.676], [0.002, 2.26, 15.891], [1.692, 6.253, 23.441], [1.206, 3.864, 16.259], [-0.067, 3.769, 21.68], [6.933, 2.292, 23.063], [6.332, 7.23, 15.333], [5.158, 10.173, 19.814], [8.683, 6.252, 23.448], [2.877, 4.828, 15.475], [-0.032, 1.462, 19.448], [2.967, 8.22, 18.61], [5.234, 2.246, 19.416], [7.367, 5.305, 17.588], [1.687, 3.445, 23.488], [6.938, 1.04, 21.477], [6.993, 6.253, 19.257], [3.442, 6.294, 21.482], [-0.074, 1.043, 21.482], [-0.286, 8.788, 18.523], [5.186, 4.883, 21.964], [-0.069, 9.014, 21.682], [6.936, 6.292, 21.486], [1.462, 9.347, 13.609], [3.432, 9.014, 21.676], [8.682, 3.443, 23.496], [4.834, 9.213, 17.987], [3.614, 6.348, 19.266], [3.435, 7.545, 23.069], [1.465, 9.464, 17.956], [-0.067, 7.548, 23.076], [8.684, 4.884, 21.972], [1.604, 0.004, 19.777], [5.185, 1.0, 23.428], [6.934, 7.544, 23.072], [3.432, 1.039, 21.476], [8.733, -0.244, 19.678], [6.936, 9.012, 21.678], [5.185, 6.25, 23.442], [6.748, 1.105, 19.331], [-0.068, 2.296, 23.066], [1.747, 2.477, 19.745], [5.184, 10.128, 21.959], [-0.064, 6.295, 21.49], [8.682, 8.695, 23.5], [1.682, 10.131, 21.965], [5.181, 3.442, 23.489], [4.858, 1.856, 16.549], [8.909, 3.228, 16.633], [5.41, 7.391, 18.539], [8.082, 7.964, 19.201], [1.682, 1.004, 23.433], [8.682, 10.132, 21.966], [4.834, 2.403, 13.336], [1.687, 4.885, 21.966], [0.1, 6.15, 12.642], [8.68, 1.001, 23.439], [-0.213, 3.531, 18.792], [3.274, 0.556, 12.974], [7.146, 6.234, 13.006], [8.44, 2.385, 19.408], [3.219, 3.033, 12.394], [0.321, 0.95, 17.517], [4.47, 8.538, 15.992], [4.731, 9.904, 12.246], [5.189, 1.076, 14.789], [1.904, 4.813, 13.54], [1.062, 5.905, 13.58], [5.821, 1.119, 11.936], [4.104, 3.386, 15.104], [3.05, 5.416, 17.46], [10.27, 8.526, 14.643], [9.011, 3.664, 19.28], [3.849, 8.086, 12.987], [1.049, 1.817, 10.558], [2.726, 8.238, 14.788], [8.516, 4.797, 19.821], [9.006, 8.942, 19.123], [5.012, 7.35, 15.491]]}, "run_times": ["melt and quench of 2 cells with the learned potential PET-MAD, 64 runs (164 atoms): 2,344 to 6,112 s each on 4 vCPUs (AMD EPYC, Intel Xeon).", "r²SCAN relaxation, 128 runs (164 atoms): 100 to 1,274 s each on 16 vCPUs (AMD EPYC, Intel Xeon).", "HSE06 single point, 4 runs (164 atoms): 484 to 896 s each on 16 vCPUs (AMD EPYC, Intel Xeon)."]}